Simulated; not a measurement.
{"title": "Co-reactant's ligand exchange, on α-cristobalite SiO₂(101) with 4.9 single silanols per nm²: first Sn(NMe₂)₄ binds at O–H and loses NMe₂ as HNMe₂; and in this step NH₃ replaces the grafted group's NMe₂ with NH₂, releasing HNMe₂", "sort": "co-reactant's ligand exchange", "process": "Steps of this sort occur in a co-reactant's half-cycle of atomic layer deposition. These molecules and this surface are one of many combinations that were calculated for comparison, and need not be a working process.", "equation": "O–Sn(NMe₂)₃* + NH₃ → O–Sn(NH₂)(NMe₂)₂* + HNMe₂", "notation": "A star marks what is bound to the surface. The atoms before a grafted atom count the surface's hydrogens that its ligands have taken, and it may be bonded to more. NMe₂ is dimethylamido.", "surface": "α-cristobalite SiO₂(101) with 4.9 single silanols per nm², carrying the product of O–H* + Sn(NMe₂)₄ → O–Sn(NMe₂)₃* + HNMe₂. Its Sn atom is bonded to one O of the face's own", "molecules": ["Sn(NMe₂)₄, tetrakis(dimethylamido)tin (TDMASn)", "NH₃, ammonia", "HNMe₂, dimethylamine"], "series": [{"series": "on α-cristobalite SiO₂(101) with 4.9 single silanols per nm²: first M(NMe₂)₄ binds at O–H and loses NMe₂ as HNMe₂; and in this step NH₃ replaces the grafted group's NMe₂ with NH₂, releasing HNMe₂", "what_changes": "the central atom M", "here": "Sn"}, {"series": "on α-cristobalite SiO₂(101) with 4.9 single silanols per nm²: first SnL₄ binds at O–H and loses L as HL; and in this step NH₃ replaces the grafted group's L with NH₂, releasing HL", "what_changes": "the ligand L", "here": "NMe₂"}, {"series": "on α-cristobalite SiO₂(101) with 4.9 single silanols per nm²: first a precursor of Sn binds at O–H and loses NMe₂ as HNMe₂; and in this step NH₃ replaces the grafted group's NMe₂ with NH₂, releasing HNMe₂", "what_changes": "the rest of the precursor", "here": "Sn(NMe₂)₄"}, {"series": "on α-cristobalite SiO₂(101) with 4.9 single silanols per nm²: first Sn(NMe₂)₄ binds at O–H and loses NMe₂ as HNMe₂; and in this step HY replaces the grafted group's NMe₂ with Y, releasing HNMe₂", "what_changes": "the molecule HY", "here": "NH₃"}], "method": {"slab": "The slab was cut from the bulk crystal, with two sheets of tetrahedra. Its lowest layers are held at the bulk's places, and their cut bonds are capped with H. Its top was annealed with the learned potential PET-MAD-S 1.6, and r²SCAN+rVV10 then chose among several forms. The cell has r²SCAN+rVV10's own lattice constants. For this record DFT relaxed all but the 40 held atoms of the slab's 139 (SnSi₃₂C₆H₃₃N₃O₆₄), in a periodic cell of 12.86 by 12.86 Å at 99° (1.63 nm²) that is 25 Å high.", "dft": "Plane-wave PAW DFT in our DFT code, with a cutoff of 540 eV (around which the plane waves fade out), the Γ point alone, Gaussian smearing of 0.01 eV and a dipole correction. Each gas is one molecule in a box, at the same cutoff. Structures were converged on r²SCAN+rVV10's own forces, to 0.03 eV/Å unless a doubt says otherwise, by our optimiser, in which a learned potential only chooses the next point. Each energy is then a single point with a search for lower electronic states, magnetic ones included. The values in HSE06-D3(BJ), rev-vdW-DF2, RPBE and ωB97M-V are such single points on r²SCAN+rVV10's structures, and not those methods' own minima or saddles. RPBE has no dispersion term, so can put a state that dispersion binds, as it does a large adsorbed molecule, far too high.", "search": "Paths were searched with the potential PET-MAD (PET-MAD-S 1.6, learned from r²SCAN without spin), with D3(BJ) added. From 7 choices of reacting atoms it relaxed 212 poses with the bonds half made, tried to climb from 33 of them to saddles, and drove the bonds from 20 other starts, and found 36 paths, repeats included. The choices were of these sorts: at the grafted Sn, with the molecule's hydrogen going straight to the NMe₂; at the grafted Sn, with the molecule's proton passed on by an OH bonded to one Si. A second learned potential made 157 further searches for saddles and relaxed 200 poses of the adsorbed gas. The path that is given began as the second potential's proposal. 4 of the lowest paths were then tried in DFT. The record gives one that runs downhill from the gas if there is one, and otherwise the lowest, preferring those without side reactions. Each saddle has a negative curvature in DFT, and was followed down on both sides. A lower path, or another reaction altogether, may exist. Any barrier between the gas and the path's start wasn't searched for in DFT.", "clusters": "A value “on a cluster” is the slab's in ωB97M-V, plus the named method's less ωB97M-V's on C2H18N4O2SiSn, which is cut from each structure around the reacting atoms, with H on its 8 cut bonds. A gas is its own cluster. Those runs are our DFT code's, all-electron and scalar-relativistic, with the functionals in x2c-TZVPPall with added diffuse functions, and with no counterpoise correction. CCSD(T) is on restricted Hartree–Fock orbitals, with a frozen core and frozen natural orbitals, in x2c-TZVPPall, and MP2 adds the step to x2c-QZVPPall with diffuse functions, without extrapolating. Whatever the cluster leaves out, such as most of a molecule's binding by dispersion, stays the hybrid's. As a test of the cut, the change from r²SCAN+rVV10 to ωB97M-V in the barrier differs by 0.10 eV between cluster and slab, or 27% of that value.", "zero_point_terms": "They are harmonic, from the vibrations of 20 atoms at and around the reacting bonds, with all the others held. Each is for r²SCAN+rVV10's own states, and needn't suit a method whose value is between others.", "warnings": "The optimiser's points go through the program's interface for dynamics, which can warn of a trajectory's energy whenever the search jumps to an unrelated structure. A real change of electronic state at a given structure shows against its single point, and is then listed as a doubt."}, "known_errors": ["This sort of step missed our check against measurements. Against 4 measured apparent activation energies, of silanes with silica's OH and of water with Al–CH₃, with zero-point terms added, r²SCAN+rVV10 was off by 0.27 eV on average (31% of their mean size), and too low in 2. On the same structures the error was 0.26 eV (30%) in HSE06-D3(BJ), 0.28 eV (33%) in rev-vdW-DF2, 0.48 eV (56%) in RPBE. Of 5 differences over 0.3 eV between those cases, r²SCAN+rVV10 had the right sign in 3, and was off by 0.45 eV (55%) on average. One reference was measured in supercritical CO₂, and one is our slope through two measured rates. No barrier of a metal precursor, or on a nitride, was checked. As a rough test of energies, one molecule's ligand exchanges in r²SCAN+rVV10 released this share of a whole cycle's measured heat, which includes the film's condensation: 72% for Al₂O₃.", "In 97 random steps of this kind, searched with one potential, a second search with twice the tries found a path more than 0.1 eV lower, or one with no barrier, in 16, where barriers averaged 0.9 eV. Three slower ones hadn't ended, and neither search can find a mechanism that wasn't among its routes.", "On our structures, mostly of non-metals, VASP's single points repeated 133 of r²SCAN+rVV10's barriers to 0.008 eV on average (1% of their mean size), and 159 reaction energies to 0.012 eV (1%). A finer k-mesh moved such values by under 0.01 eV on average (under 1%), and by 0.17 eV at most.", "Energies are electronic ones, extrapolated to no smearing, with no zero-point, thermal or entropy terms and no spin–orbit coupling. They hold for this slab and coverage, and the slab's size wasn't varied for this case."], "reacting_bonds": {"site_and_mechanism": "at the grafted Sn, with the molecule's proton passed on by an OH bonded to one Si", "bonds_to_form": ["Sn112–N140", "H141–O104", "H108–N123"], "bonds_to_break": ["N140–H141", "O104–H108"], "bonds_free_to_break_or_stay": ["Sn112–N123"]}, "outcome": "One saddle was found on the path. The path's largest rise is from the path's end to the products apart.", "values": [{"quantity": "barrier", "definition": "The energy of the saddle less that of the adsorbed complex. The path itself starts 0.30 eV above the latter, and no barrier between those two was calculated.", "eV": {"r²SCAN+rVV10": 0.36, "CCSD(T) on a cluster": 0.54, "HSE06-D3(BJ)": 0.53, "rev-vdW-DF2": 0.45, "RPBE": 0.8, "ωB97M-V": 0.52}, "agreement": "The slab's 4 methods with dispersion span 0.17 eV, or 47% of r²SCAN+rVV10's value.", "zero_point_term_to_add_eV": {"r²SCAN+rVV10": -0.05}}, {"quantity": "saddle's energy from the gas", "definition": "The energy of the saddle less that of the reactants apart. It's negative where the saddle lies below the gas's level.", "eV": {"r²SCAN+rVV10": -0.39, "CCSD(T) on a cluster": -0.15, "HSE06-D3(BJ)": -0.2, "rev-vdW-DF2": -0.27, "RPBE": 0.46, "ωB97M-V": -0.16}, "agreement": "The slab's 4 methods with dispersion agree on the sign, and span 0.23 eV, or 59% of r²SCAN+rVV10's value. RPBE, without dispersion, has the opposite sign to r²SCAN+rVV10.", "zero_point_term_to_add_eV": {"r²SCAN+rVV10": 0.05}}, {"quantity": "reverse barrier", "definition": "The energy of the saddle less that of the path's end.", "eV": {"r²SCAN+rVV10": 0.53, "CCSD(T) on a cluster": 0.67, "HSE06-D3(BJ)": 0.54, "rev-vdW-DF2": 0.44, "RPBE": 0.5, "ωB97M-V": 0.69}, "agreement": "The slab's 4 methods with dispersion span 0.25 eV, or 47% of r²SCAN+rVV10's value.", "zero_point_term_to_add_eV": {"r²SCAN+rVV10": -0.12}}, {"quantity": "largest rise", "definition": "Each method's own largest rise from one state to a later one, between the reactants and the products, among the states that it calculated. In r²SCAN+rVV10 it's from the path's end to the products apart.", "eV": {"r²SCAN+rVV10": 0.93, "CCSD(T) on a cluster": 0.87, "HSE06-D3(BJ)": 0.75, "rev-vdW-DF2": 0.78, "RPBE": 0.8, "ωB97M-V": 0.87}, "agreement": "The slab's 4 methods with dispersion span 0.18 eV, or 19% of r²SCAN+rVV10's value.", "zero_point_term_to_add_eV": {"r²SCAN+rVV10": -0.12}}, {"quantity": "adsorption energy", "definition": "The energy of the adsorbed complex less that of the reactants apart. It's negative where the gas binds, before it reacts. Only places near the reacting sites were searched.", "eV": {"r²SCAN+rVV10": -0.75, "CCSD(T) on a cluster": -0.68, "HSE06-D3(BJ)": -0.74, "rev-vdW-DF2": -0.71, "RPBE": -0.35, "ωB97M-V": -0.68}, "agreement": "The slab's 4 methods with dispersion agree on the sign, and span 0.07 eV, or 9% of r²SCAN+rVV10's value. RPBE, without dispersion, has the same sign as r²SCAN+rVV10.", "zero_point_term_to_add_eV": {"r²SCAN+rVV10": 0.1}}, {"quantity": "reaction energy", "definition": "The energy of the products apart less that of the reactants apart. It's negative where the step releases energy. The surface after was relaxed from this path's end, and may not be in its lowest form.", "eV": {"r²SCAN+rVV10": 0.01, "CCSD(T) on a cluster": 0.05, "HSE06-D3(BJ)": 0.01, "rev-vdW-DF2": 0.07, "RPBE": -0.29, "ωB97M-V": 0.01}, "agreement": "The slab's 4 methods with dispersion agree on the sign, and span 0.06 eV.", "zero_point_term_to_add_eV": {"r²SCAN+rVV10": 0.05}}, {"quantity": "reaction energy to the lowest product found", "definition": "The same equation's energy, to the lowest product of a separate search over sites and conformers, which a learned potential proposed and DFT relaxed. No path to that product was calculated. This case's series take this value. Its route or site, before it relaxed: at the grafted Sn, with the molecule's proton passed on by an OH bonded to one Si. In it O105 is bonded to H141 and Si82; Sn112 is bonded to O98, N132, N123 and N140; N140 is bonded to H142, H143 and Sn112; H141 is bonded to O105.", "eV": {"r²SCAN+rVV10": -0.07, "HSE06-D3(BJ)": -0.07, "rev-vdW-DF2": -0.04, "RPBE": -0.33, "ωB97M-V": -0.08}, "agreement": "The slab's 4 methods with dispersion agree on the sign, and span 0.04 eV. RPBE, without dispersion, has the same sign as r²SCAN+rVV10."}, {"quantity": "reaction energy before anything leaves", "definition": "The energy of the path's end less that of the reactants apart.", "eV": {"r²SCAN+rVV10": -0.91, "CCSD(T) on a cluster": -0.82, "HSE06-D3(BJ)": -0.74, "rev-vdW-DF2": -0.7, "RPBE": -0.04, "ωB97M-V": -0.85}, "agreement": "The slab's 4 methods with dispersion agree on the sign, and span 0.21 eV, or 23% of r²SCAN+rVV10's value. RPBE, without dispersion, has the same sign as r²SCAN+rVV10.", "zero_point_term_to_add_eV": {"r²SCAN+rVV10": 0.17}}, {"quantity": "desorption energy of what leaves", "definition": "The energy of the products apart less that of the path's end. It includes the surface's relaxation afterwards, and no barrier to it was searched for.", "eV": {"r²SCAN+rVV10": 0.93, "CCSD(T) on a cluster": 0.87, "HSE06-D3(BJ)": 0.75, "rev-vdW-DF2": 0.77, "RPBE": -0.25, "ωB97M-V": 0.87}, "agreement": "The slab's 4 methods with dispersion agree on the sign, and span 0.18 eV, or 19% of r²SCAN+rVV10's value. RPBE, without dispersion, has the opposite sign to r²SCAN+rVV10.", "zero_point_term_to_add_eV": {"r²SCAN+rVV10": -0.12}}], "rate_constants": {"about": "log₁₀ of rates in s⁻¹ over one saddle at one site, by harmonic transition-state theory. Each takes its method's energies, and r²SCAN+rVV10's quantum vibrations of the atoms that the zero-point terms cover, with those under 50 cm⁻¹ raised to that. The spread is that of the methods with dispersion. It isn't the whole error, since tunnelling, other paths, anharmonic motion and the other atoms' entropy are left out. None is given where a barrier is too low for the theory, or from a molecule that the method binds by under 3kT. They haven't been checked against measurements, and aren't rates of growth or etching.", "tables": [{"of": "From the gas over the saddle. It's for a free site and an ideal gas at 1 Torr, and holds while adsorbed molecules mostly desorb again. None is given where they would mostly fill the site. The products lie above this saddle, so the whole step can be far slower.", "rates": [{"celsius": 100, "log10_per_second": {"r²SCAN+rVV10": null, "CCSD(T) on a cluster": 2.9, "HSE06-D3(BJ)": 3.7, "rev-vdW-DF2": 4.5, "RPBE": -5.2, "ωB97M-V": 3.1}}, {"celsius": 200, "log10_per_second": {"r²SCAN+rVV10": null, "CCSD(T) on a cluster": 2.5, "HSE06-D3(BJ)": 3.1, "rev-vdW-DF2": 3.8, "RPBE": -3.9, "ωB97M-V": 2.6}}, {"celsius": 300, "log10_per_second": {"r²SCAN+rVV10": 4.4, "CCSD(T) on a cluster": 2.3, "HSE06-D3(BJ)": 2.8, "rev-vdW-DF2": 3.3, "RPBE": -3.0, "ωB97M-V": 2.4}, "spread_in_decades": 2.1}, {"celsius": 400, "log10_per_second": {"r²SCAN+rVV10": 3.9, "CCSD(T) on a cluster": 2.1, "HSE06-D3(BJ)": 2.5, "rev-vdW-DF2": 3.0, "RPBE": -2.4, "ωB97M-V": 2.2}, "spread_in_decades": 1.8}]}, {"of": "From the adsorbed complex over the saddle. The molecule can desorb instead, so this doesn't rank gases by how readily they react. The products lie above this saddle, so the whole step can be far slower.", "rates": [{"celsius": 100, "log10_per_second": {"r²SCAN+rVV10": 7.7, "CCSD(T) on a cluster": 5.4, "HSE06-D3(BJ)": 5.4, "rev-vdW-DF2": 6.6, "RPBE": 1.7, "ωB97M-V": 5.6}, "spread_in_decades": 2.3}, {"celsius": 200, "log10_per_second": {"r²SCAN+rVV10": 8.5, "CCSD(T) on a cluster": 6.7, "HSE06-D3(BJ)": 6.7, "rev-vdW-DF2": 7.6, "RPBE": 3.8, "ωB97M-V": 6.8}, "spread_in_decades": 1.8}, {"celsius": 300, "log10_per_second": {"r²SCAN+rVV10": 9.0, "CCSD(T) on a cluster": 7.5, "HSE06-D3(BJ)": 7.5, "rev-vdW-DF2": 8.3, "RPBE": 5.1, "ωB97M-V": 7.6}, "spread_in_decades": 1.5}, {"celsius": 400, "log10_per_second": {"r²SCAN+rVV10": 9.4, "CCSD(T) on a cluster": 8.1, "HSE06-D3(BJ)": 8.1, "rev-vdW-DF2": 8.8, "RPBE": 6.1, "ωB97M-V": 8.2}, "spread_in_decades": 1.3}]}, {"of": "Backwards from the path's end over the saddle. The molecule can desorb instead, so this doesn't rank gases by how readily they react.", "rates": [{"celsius": 100, "log10_per_second": {"r²SCAN+rVV10": 7.0, "CCSD(T) on a cluster": 5.1, "HSE06-D3(BJ)": 6.9, "rev-vdW-DF2": 8.3, "RPBE": null, "ωB97M-V": 4.8}, "spread_in_decades": 3.5}, {"celsius": 200, "log10_per_second": {"r²SCAN+rVV10": 8.3, "CCSD(T) on a cluster": 6.7, "HSE06-D3(BJ)": 8.1, "rev-vdW-DF2": 9.2, "RPBE": null, "ωB97M-V": 6.5}, "spread_in_decades": 2.7}, {"celsius": 300, "log10_per_second": {"r²SCAN+rVV10": 9.1, "CCSD(T) on a cluster": 7.8, "HSE06-D3(BJ)": 8.9, "rev-vdW-DF2": 9.9, "RPBE": null, "ωB97M-V": 7.6}, "spread_in_decades": 2.3}, {"celsius": 400, "log10_per_second": {"r²SCAN+rVV10": 9.6, "CCSD(T) on a cluster": 8.5, "HSE06-D3(BJ)": 9.5, "rev-vdW-DF2": 10.3, "RPBE": null, "ωB97M-V": 8.4}, "spread_in_decades": 1.9}]}]}, "states": {"about": "All of these are r²SCAN+rVV10's, unless a key names another method. An atom's number is its place in the cell, and a bonded neighbour is any atom within about 1.3 times the sum of the covalent radii, which at a saddle can be a mere contact. Energies count from the surface before the step, with any arriving gas far away. An imaginary wavenumber is from DFT's curvature along a direction that the optimiser's model gave, so its size is a lower limit. Stiff vibrations are the harmonic ones above 1300 cm⁻¹, of the atoms around the reacting bonds alone. A slab's gap and edges are those of the whole thin slab at its k-points, surface states and underside included, so they aren't the material's own. Where a molecule has no bound empty level, its LUMO is a state of its box. The dipole is the whole cell's, and is positive where its positive end is on top.", "in_order": [{"state": "the surface before the step", "is": "a minimum", "lengths_Å": {"H108–N123": 1.95, "O104–H108": 0.98, "Sn112–N123": 2.04}, "bonded_neighbours_Å": {"O104": "H108 0.98, Si81 1.61", "H108": "O104 0.98", "Sn112": "O98 1.95, N132 2.01, N123 2.04, N114 2.06", "N123": "C122 1.46, C124 1.47, Sn112 2.04"}, "bader_charges_e": {"O104": -1.49, "H108": 0.63, "Sn112": 2.22, "N123": -1.2}, "gap_eV": {"r²SCAN+rVV10": 3.51, "HSE06-D3(BJ)": 4.59}, "band_edges_from_the_vacuum_eV": {"r²SCAN+rVV10": {"highest_filled": -5.1, "lowest_empty": -1.59}, "HSE06-D3(BJ)": {"highest_filled": -5.77, "lowest_empty": -1.18}}, "dipole_e_Å": 0.83}, {"state": "the arriving gas", "is": "a molecule of NH₃", "lengths_Å": {"N140–H141": 1.01}, "stiff_vibrations_per_cm": [1670, 1671, 3475, 3592, 3594], "bonded_neighbours_Å": {"N140": "H143 1.01, H141 1.01, H142 1.01", "H141": "N140 1.01"}, "bader_charges_e": {"N140": -1.05, "H141": 0.35}, "homo_lumo_gap_eV": {"r²SCAN+rVV10": 6.23, "HSE06-D3(BJ)": 6.76}}, {"state": "the adsorbed complex", "is": "a minimum off the path, the lowest that was found with the gas whole, which may lie at another site", "energy_eV": -0.75, "lengths_Å": {"N140–H141": 1.02, "N140–H110": 1.66, "H143–O107": 2.22}, "bonded_neighbours_Å": {"O107": "H111 0.96, Si84 1.63", "H110": "O106 1.02", "N140": "H142 1.01, H143 1.02, H141 1.02", "H141": "N140 1.02", "H143": "N140 1.02"}, "bader_charges_e": {"O107": -1.44, "H110": 0.64, "N140": -1.11, "H141": 0.4, "H143": 0.41, "sum over the atoms from the gas": 0.07}, "gap_eV": {"r²SCAN+rVV10": 3.73, "HSE06-D3(BJ)": 4.79}, "dipole_e_Å": 1.05}, {"state": "the path's start", "is": "a minimum", "energy_eV": -0.45, "lengths_Å": {"Sn112–N140": 2.36, "H141–O104": 1.89, "H108–N123": 1.79, "N140–H141": 1.02, "O104–H108": 1.01, "Sn112–N123": 2.12}}, {"state": "the saddle", "is": "a saddle", "energy_eV": -0.39, "lengths_Å": {"Sn112–N140": 2.32, "H141–O104": 1.81, "H108–N123": 1.35, "N140–H141": 1.03, "O104–H108": 1.17, "Sn112–N123": 2.16}, "angles_deg": {"H141–N140–Sn112": 105, "N123–Sn112–N140": 79, "N140–H141–O104": 158, "H108–O104–H141": 78, "O104–H108–N123": 165, "Sn112–N123–H108": 104}, "imaginary_wavenumber_per_cm": 629, "bonded_neighbours_Å": {"O104": "H108 1.17, Si81 1.59", "H108": "O104 1.17, N123 1.35", "Sn112": "O98 1.95, N132 2.06, N114 2.11, N123 2.16, N140 2.32", "N123": "H108 1.35, C122 1.47, C124 1.47, Sn112 2.16", "N140": "H142 1.01, H143 1.03, H141 1.03, Sn112 2.32", "H141": "N140 1.03"}, "bader_charges_e": {"O104": -1.54, "H108": 0.6, "Sn112": 2.27, "N123": -1.17, "N140": -1.21, "H141": 0.48}, "gap_eV": {"r²SCAN+rVV10": 2.72, "HSE06-D3(BJ)": 3.69}, "dipole_e_Å": 0.99}, {"state": "the path's end", "is": "a minimum", "energy_eV": -0.91, "lengths_Å": {"Sn112–N140": 2.06, "H141–O104": 1.0, "H108–N123": 1.02, "N140–H141": 1.73, "O104–H108": 2.2, "Sn112–N123": 2.34}, "bonded_neighbours_Å": {"O104": "H141 1.00, Si81 1.61", "H108": "N123 1.02", "Sn112": "O98 1.97, N132 2.05, N140 2.06, N114 2.17, N123 2.34", "N123": "H108 1.02, C122 1.47, C124 1.47, Sn112 2.34", "N140": "H142 1.01, H143 1.02, Sn112 2.06", "H141": "O104 1.00"}, "bader_charges_e": {"O104": -1.51, "H108": 0.42, "Sn112": 2.3, "N123": -1.1, "N140": -1.27, "H141": 0.63}, "gap_eV": {"r²SCAN+rVV10": 3.51, "HSE06-D3(BJ)": 4.49}, "dipole_e_Å": 0.83}, {"state": "the surface after the step", "is": "a minimum", "lengths_Å": {"Sn112–N140": 2.03, "H141–O104": 0.99, "N140–H141": 1.86}, "stiff_vibrations_per_cm": [1543, 3283, 3470, 3574], "bonded_neighbours_Å": {"O104": "H141 0.99, Si81 1.62", "Sn112": "O98 1.93, N132 2.02, N140 2.03, N114 2.10", "N140": "H142 1.01, H143 1.02, Sn112 2.03", "H141": "O104 0.99"}, "bader_charges_e": {"O104": -1.5, "Sn112": 2.25, "N140": -1.26, "H141": 0.63}, "gap_eV": {"r²SCAN+rVV10": 3.44, "HSE06-D3(BJ)": 4.44}, "band_edges_from_the_vacuum_eV": {"r²SCAN+rVV10": {"highest_filled": -5.17, "lowest_empty": -1.73}, "HSE06-D3(BJ)": {"highest_filled": -5.84, "lowest_empty": -1.4}}, "dipole_e_Å": 0.89}, {"state": "the leaving gas", "is": "a molecule of C₂H₇N", "lengths_Å": {"H108–N123": 1.01}, "bonded_neighbours_Å": {"H108": "N123 1.01", "N123": "H108 1.01, C122 1.45, C124 1.45"}, "bader_charges_e": {"H108": 0.34, "N123": -1.03}, "homo_lumo_gap_eV": {"r²SCAN+rVV10": 5.15, "HSE06-D3(BJ)": 5.61}}]}, "structures": {"about": "Positions in Å of the reacting groups and the atoms that hold them, with the vacuum along +z. The slab is periodic in its plane, so two bonded atoms may be printed a cell apart. The minima and saddles are r²SCAN+rVV10's.", "the path's start": "Si81 5.09 12.18 12.80; O98 1.30 11.39 13.75; O104 5.00 11.58 14.29; H108 4.32 10.94 14.67; Sn112 1.45 11.39 15.71; N114 0.19 13.03 16.15; C122 4.04 10.52 17.13; N123 3.23 10.28 15.93; C124 2.93 8.85 15.83; H125 4.27 11.58 17.24; H126 3.55 10.17 18.05; H127 4.99 9.99 17.03; H128 3.87 8.29 15.80; H129 2.40 8.63 14.91; H130 2.33 8.49 16.68; N132 0.01 9.99 16.20; N140 3.03 13.14 15.67; H141 3.86 12.79 15.18; H142 3.34 13.53 16.55; H143 2.63 13.91 15.12", "the saddle": "Si81 5.07 12.18 12.85; O98 1.31 11.39 13.75; O104 4.90 11.58 14.31; H108 4.16 10.92 14.92; Sn112 1.50 11.48 15.69; N114 0.19 13.06 16.15; C122 4.10 10.62 17.13; N123 3.37 10.39 15.88; C124 3.10 8.95 15.74; H125 4.34 11.68 17.26; H126 3.54 10.27 18.01; H127 5.05 10.07 17.10; H128 4.04 8.40 15.75; H129 2.61 8.76 14.79; H130 2.45 8.59 16.55; N132 0.19 10.02 16.30; N140 3.05 13.20 15.63; H141 3.86 12.82 15.12; H142 3.38 13.58 16.51; H143 2.63 13.97 15.09", "the path's end": "Si81 5.10 12.33 12.81; O98 1.02 11.09 13.91; O104 4.83 11.67 14.26; H108 3.47 10.02 14.72; Sn112 1.37 11.55 15.79; N114 -0.24 13.00 15.70; C122 3.94 9.84 16.68; N123 2.96 9.83 15.59; C124 2.34 8.49 15.49; H125 4.52 10.76 16.65; H126 3.40 9.76 17.63; H127 4.63 9.00 16.59; H128 3.08 7.75 15.20; H129 1.54 8.50 14.76; H130 1.93 8.23 16.47; N132 0.72 10.42 17.38; N140 2.99 12.82 15.91; H141 4.21 12.17 14.87; H142 3.34 12.96 16.85; H143 2.70 13.73 15.55"}, "run_times": ["search for the lowest product with the learned potential PET-MAD and D3(BJ), 2 runs (143 to 149 atoms): 911 to 1,039 s each on 16 vCPUs (AMD EPYC).", "first guesses at the step's saddles with the learned potential PET-MAD and D3(BJ), 2 runs (143 to 149 atoms): 558 to 611 s each on 16 vCPUs (AMD EPYC).", "relaxations with a learned potential, and not DFT, 3 runs (133 to 143 atoms): 36 to 41 s each on one shared H100.", "checks of the proposed structures with the learned potential PET-MAD and D3(BJ), 3 runs (143 to 149 atoms): 77 to 605 s each on 8 vCPUs (AMD EPYC, Intel Xeon).", "r²SCAN+rVV10 relaxation in our DFT code, with the learned potential PET-MAD choosing the steps, 16 runs (112 to 143 atoms): 32 to 212 s each on 16 vCPUs (AMD EPYC, AMD EPYC 9755, Intel Xeon, Intel Xeon 6975P-C, Intel Xeon Platinum 8259CL).", "r²SCAN+rVV10 single point in our DFT code, with a search for lower electronic states, 19 runs (112 to 143 atoms): 43 to 287 s each on 16 vCPUs (AMD EPYC, AMD EPYC 9755, Intel Xeon).", "r²SCAN+rVV10 relaxation of a molecule in our DFT code, with the learned potential PET-MAD choosing the steps (37 atoms): 37 s on 16 vCPUs (AMD EPYC).", "r²SCAN+rVV10 single point of a molecule in our DFT code, with a search for lower electronic states (37 atoms): 30 s on 16 vCPUs (AMD EPYC).", "search for the step's paths with the learned potential PET-MAD and D3(BJ) (143 atoms): 6,758 s on 16 vCPUs (AMD EPYC).", "searches for saddles and their ends with a learned potential, and not DFT, 3 runs (143 atoms): 8 to 428 s each on one shared H100.", "turning groups about their bonds, with no energies: 3 s on 4 vCPUs (AMD EPYC).", "r²SCAN+rVV10 relaxation of a molecule in our DFT code, with the learned potential PET-MAD choosing the steps, 3 runs (4 to 10 atoms): 14 to 65 s each on 8 vCPUs (AMD EPYC, AMD EPYC 9755).", "r²SCAN+rVV10 single point of a molecule in our DFT code, with a search for lower electronic states, 3 runs (4 to 10 atoms): 18 to 55 s each on 8 vCPUs (AMD EPYC, AMD EPYC 9755).", "r²SCAN+rVV10 search for saddles and their ends in our DFT code, with the learned potential PET-MAD choosing the steps (143 atoms): 1,298 s on 16 vCPUs (Intel Xeon).", "rev-vdW-DF2 single point in our DFT code, with a search for lower electronic states, 2 runs (133 to 139 atoms): 63 to 67 s each on 16 vCPUs (Intel Xeon).", "RPBE single point in our DFT code, with a search for lower electronic states, 2 runs (133 to 139 atoms): 39 to 41 s each on 16 vCPUs (AMD EPYC, Intel Xeon).", "HSE06-D3(BJ) single point in our DFT code, with a search for lower electronic states (133 atoms): 595 s on 16 vCPUs (Intel Xeon Platinum 8259CL).", "ωB97M-V single point in our DFT code, with a search for lower electronic states (133 atoms): 1,302 s on 16 vCPUs (Intel Xeon Platinum 8488C).", "rev-vdW-DF2 single point of a molecule in our DFT code, with a search for lower electronic states, 2 runs (4 to 10 atoms): 10 to 17 s each on 8 vCPUs (AMD EPYC).", "RPBE single point of a molecule in our DFT code, with a search for lower electronic states, 2 runs (4 to 10 atoms): 6 to 12 s each on 8 vCPUs (AMD EPYC).", "HSE06-D3(BJ) single point of a molecule in our DFT code, with a search for lower electronic states, 2 runs (4 to 10 atoms): 11 to 20 s each on 8 vCPUs (AMD EPYC).", "ωB97M-V single point of a molecule in our DFT code, with a search for lower electronic states, 2 runs (4 to 10 atoms): 31 to 58 s each on 8 vCPUs (AMD EPYC).", "HSE06-D3(BJ) single point in our DFT code, with a search for lower electronic states (139 atoms): 21 s on one H200.", "ωB97M-V single point in our DFT code, with a search for lower electronic states (139 atoms): 33 s on one H200.", "rev-vdW-DF2 single points on 4 structures in our DFT code, with a search for lower electronic states (143 atoms): 667 s on 16 vCPUs (Intel Xeon).", "RPBE single points on 4 structures in our DFT code, with a search for lower electronic states (143 atoms): 156 s on 16 vCPUs (Intel Xeon).", "HSE06-D3(BJ) single points on 4 structures in our DFT code, with a search for lower electronic states (143 atoms): 2,027 s on 16 vCPUs (AMD EPYC 9755).", "ωB97M-V single points on 4 structures in our DFT code, with a search for lower electronic states (143 atoms): 5,781 s on 16 vCPUs (AMD EPYC 9755).", "r²SCAN+rVV10 force constants by finite differences in our DFT code, 5 runs (133 to 143 atoms): 684 to 2,432 s each on 16 vCPUs (AMD EPYC, AMD EPYC 9755, Intel Xeon, Intel Xeon 6975P-C).", "r²SCAN+rVV10 force constants by finite differences in our DFT code, 2 runs (4 to 10 atoms): 44 to 155 s each on 8 vCPUs (AMD EPYC).", "single points of a molecule or a capped cluster in HSE06-D3(BJ), ωB97M-V, r²SCAN+rVV10, in a triple-zeta basis, in our DFT code, 7 runs (4 to 28 atoms): 3 to 67 s each on 8 vCPUs (AMD EPYC, Intel Xeon).", "CCSD(T) of a molecule or a capped cluster in a triple-zeta basis, with MP2 in a quadruple-zeta one, in our DFT code, 4 runs (24 to 28 atoms): 67 to 293 s each on 32 vCPUs (AMD EPYC, AMD EPYC 9755).", "CCSD(T) of a molecule or a capped cluster in a triple-zeta basis, with MP2 in a quadruple-zeta one, in our DFT code, 2 runs (4 to 10 atoms): 6 to 11 s each on 8 vCPUs (AMD EPYC).", "CCSD(T) of a molecule or a capped cluster in a triple-zeta basis, with MP2 in a quadruple-zeta one, in our DFT code (18 atoms): 48 s on 16 vCPUs (AMD EPYC)."]}